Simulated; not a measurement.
{"formula": "BaGa2H2", "space_group": "P-3m1", "property": "shifts of the vibrations at Γ with pressure", "method": {"name": "harmonic modes at Γ, from force constants by perturbation theory in r²SCAN, in cells with 2% less and more volume, with the shape and atoms relaxed", "program": "The DFT code, with our own scripts for the modes and their slopes", "known_error": "In our only test on a metal, Sb, the slope was nearly twice the measured one, while in 14 insulators without moments, half of 62 measured slopes, all under 10 cm⁻¹ per GPa, were met within 0.4."}, "notes": ["A Grüneisen parameter is −d ln ν/d ln V, and a slope is that times the frequency over the bulk modulus, both at zero pressure and 0 K.", "In our tests, two codes' Grüneisen parameters differed by up to 0.15 for lines above 170 cm⁻¹, and mostly by up to 0.4 for those from 90 to 150, and none under 90 was compared. For a line near 90 cm⁻¹ that pressure softens fast, they were −5.9 and −4.4.", "In our tests on 20 non-magnetic metals in r²SCAN, 1.5 times the k-points along each axis changed the highest line's Grüneisen parameter by 3% or less in 18, and by 10 and 14% in the other two.", "The k-points can move a metal's low modes far: in our tests a denser mesh raised one by half in one metal, and made a large imaginary one real in another."], "caution": "Some of these results are doubtful; see the notes after them.", "structure": {"cell": {"a": 4.513, "c": 4.96}, "sites": [["Ba", "1a", 0, 0, 0], ["Ga", "2d", "1/3", "2/3", 0.468], ["H", "2d", "1/3", "2/3", 0.131]], "relaxed_in": "r²SCAN", "starting_structure": "a measured one, of the deuterated compound, from the Crystallography Open Database"}, "values": {"highest_mode_slope_cm-1_per_GPa": 12.7, "highest_mode_gruneisen_parameter": 0.38, "least_gruneisen_parameter_of_modes_from_50_cm-1": 0.37, "modes": [{"frequency_cm-1": 98, "symmetry": "A2u", "allowed_in": "infrared", "gruneisen_parameter": 2.6, "slope_cm-1_per_GPa": 5.8, "kinetic_energy_and_motion": "Ba 51%, Ga 48%"}, {"frequency_cm-1": 98, "symmetry": "Eu", "allowed_in": "infrared", "gruneisen_parameter": 1.9, "slope_cm-1_per_GPa": 4.1, "kinetic_energy_and_motion": "Ba 50%, Ga 50%"}, {"frequency_cm-1": 177, "symmetry": "A1g", "allowed_in": "Raman", "gruneisen_parameter": 0.37, "slope_cm-1_per_GPa": 1.5, "kinetic_energy_and_motion": "Ga 99%; shifts GaH groups"}, {"frequency_cm-1": 204, "symmetry": "Eg", "allowed_in": "Raman", "gruneisen_parameter": 1.17, "slope_cm-1_per_GPa": 5.4, "kinetic_energy_and_motion": "Ga 100%; shifts GaH groups"}, {"frequency_cm-1": 692, "symmetry": "Eu", "allowed_in": "infrared", "gruneisen_parameter": 1.22, "slope_cm-1_per_GPa": 18.9, "kinetic_energy_and_motion": "H 99%; turns GaH groups"}, {"frequency_cm-1": 844, "symmetry": "Eg", "allowed_in": "Raman", "gruneisen_parameter": 0.86, "slope_cm-1_per_GPa": 16.3, "kinetic_energy_and_motion": "H 100%; turns GaH groups"}, {"frequency_cm-1": 1368, "symmetry": "A2u", "allowed_in": "infrared", "gruneisen_parameter": 0.44, "slope_cm-1_per_GPa": 13.4, "kinetic_energy_and_motion": "H 99%; stretches Ga–H"}, {"frequency_cm-1": 1479, "symmetry": "A1g", "allowed_in": "Raman", "gruneisen_parameter": 0.38, "slope_cm-1_per_GPa": 12.7, "kinetic_energy_and_motion": "H 99%; stretches Ga–H"}], "bulk_modulus_GPa": 45, "percent_change_of_axes_for_1_percent_of_volume": {"a": 0.24, "c": 0.53}}, "ground_state": {"method": "r²SCAN", "program": "dft", "energy_above_hull_meV_per_atom": 0, "magnetic_order": "none"}, "notes_on_the_results": {"notes": ["If it's really a metal, free electrons largely hide the infrared lines.", "A separate calculation of its harmonic spectrum, by frozen waves, found no imaginary mode at its own wavevectors."]}, "run_times": {"this_property": ["r²SCAN relaxation in a fixed cell, 5 runs (5 atoms, 1,152 k-points): from 4 s (2 steps) to 9 s (1 step) on 16 vCPUs, summing to 34 s.", "r²SCAN DFPT Γ-point phonons with their ground state, 3 runs (5 atoms, 1,152 k-points): 39 s to 1.9 min each on 16 vCPUs, summing to 4.4 min.", "Together these used 80 vCPU-minutes."]}}